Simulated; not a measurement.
{"formula": "WMnIr6", "space_group": "P4/mmm", "property": "surface energy and work function", "of": {"face": "(0 0 1)", "terminations": ["WMnIr2, with 4 Ir at 1.92 Å beneath it as cut", "4 Ir, with WMnIr2 at 1.93 Å beneath it as cut"]}, "method": {"name": "r²SCAN on a slab", "program": "dft", "known_error": "In our r²SCAN tests on four faces of Fe and Ni, work functions were 0.25 to 1.0 eV too low, and Fe's mean surface energy matched measurement; other magnets' are untested."}, "notes": ["The slab was started in the crystal's magnetic order, and no other was tried at the face.", "The surface stress is rough: in our test on one face of a metal, it went from 0.8 to 1.9 N/m with the mesh and the thickness.", "The moments are sizes, for each element's outermost atoms, however deep those lie. Each is within a sphere whose radius is about 0.4 of its atom's shortest bond, so a change in that bond at the face changes the value by that alone.", "The cut breaks 27.0 Ir–Ir (2.72 Å), 13.5 Mn–Ir (2.73 Å) and 13.5 W–Ir (2.71 Å) bonds per nm², for the two new faces together.", "The slab's two sides differ, so its energy and stress are their means, and any pair of numbers is in the order of the terminations.", "The slab is bare and stoichiometric. A learned potential (PET-OMat) chose its cut and starting positions, from which r²SCAN relaxed it, with its middle held. A reconstruction may have been missed, and no other thickness was tried.", "The values leave out spin–orbit coupling.", "The remaining notes are on the crystal's structure and ground state.", "r²SCAN can give a metal moments that are too large, or that the real one lacks, and can choose the wrong order."], "structure": {"cell": {"a": 5.443, "c": 3.85}, "sites": [["W", "1a", 0, 0, 0], ["Mn", "1c", 0.5, 0.5, 0], ["Ir", "2f", 0, 0.5, 0], ["Ir", "4k", 0.2478, 0.2478, 0.5]], "relaxed_in": "r²SCAN", "starting_structure": "a calculated one from the Alexandria database", "slab": {"atoms": 24, "thickness_A": 11.5, "surface_cell": {"a": 5.44, "b": 5.44, "gamma": 90.0}}}, "values": {"mean_surface_energy_J_per_m2": 3.29, "work_function_eV": [5.01, 5.19], "mean_tensile_surface_stress_averaged_over_directions_N_per_m": 2.7, "outer_atoms_move_out_from_slab_middle_A": [{"W": -0.13, "Mn": 0.09, "Ir": -0.05}, {"Ir": -0.12}], "moment_within_spheres_of_topmost_atoms_μB": [{"Mn": 4.17}, {"Mn": 3.39}], "their_moment_within_spheres_in_the_crystal_μB": [{"Mn": 3.71}, {"Mn": 3.71}]}, "ground_state": {"method": "r²SCAN", "program": "dft", "energy_above_hull_meV_per_atom": 0, "magnetic_order": "ferromagnetic"}, "run_times": {"this_property": ["The learned potential PET-OMat, first guess at the structure, which DFT may not use (8 atoms): 12 s on 4 vCPUs (Intel Xeon).", "The learned potential PET-OMat, screening and relaxations of candidate slabs, 3 runs (at most 96 atoms): from 27 s (1 face) to 2.3 min (13 faces) on 16 vCPUs, summing to 3.3 min.", "r²SCAN relaxation in a fixed cell, 4 runs (spin-polarised, cell with vacuum): from 51 s (32 atoms, 35 k-points, 5 steps) to 1.9 min (40 atoms, 28 k-points, 6 steps) on 16 vCPUs, summing to 4.7 min.", "r²SCAN single point, 8 runs (spin-polarised): from 28 s (8 atoms, 1,700 k-points) to 2.2 min (40 atoms, 60 k-points, cell with vacuum) on 16 vCPUs (Intel Xeon), summing to 8.6 min.", "Together these used 4.4 vCPU-hours.", "These runs were for 4 cuts of its faces together."]}}